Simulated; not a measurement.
{"fragment": "C", "formula": "C", "face": "NbSi₂(10-12)", "about": "Part of a network of reactions for the thermal atomic layer deposition of NbSi2 on itself. The slab was cut from the crystal at rev-vdW-DF2's lattice (a = 4.810, c = 6.607 Å), and is 7.6 Å thick, with its lowest 52% of atoms held and Si outermost. In rev-vdW-DF2 it had the lowest surface energy, by only 1 to 3%, of 24 endings of 6 low-index faces that aren't polar, each in its smallest cell, at chemical potentials midway between those of the film's equilibria with its two neighbouring solids. In rev-vdW-DF2's tests of this slab with Cl, CO and an adatom, a finer k-mesh than the energies' moved an energy of adsorption by up to 0.006 eV (0.5%), a wider cell (where the site was the same) by 0.01 eV (1.0%), and more held layers by 0.03 eV (2.5%), where the percentages are of those energies' mean size.", "method": "Plane-wave PAW DFT. rev-vdW-DF2 made the structures and vibrations, from starts that learned potentials proposed, and r²SCAN+rVV10, optB88-vdW and RPBE are single points on those structures. optB88-vdW is close kin to rev-vdW-DF2, so their agreement shows little, and RPBE has no dispersion, so it binds large fragments too weakly. A star marks what is adsorbed. Each fragment is alone in its cell on a clean face, where a film that grows is crowded and rough. Energies are electronic, with no zero-point energy unless they say so. The slab is Nb27Si60, with its lowest 45 atoms held, in a cell of 1.53 nm² by 20 Å, with a dipole correction. Its k-mesh is 2×2 shifted for structures and 3×3 shifted for energies, which are extrapolated from a Gaussian smearing of 0.2 eV. Each energy had a search for lower electronic states. rev-vdW-DF2's also tested for a magnet, and the other methods have spin only where it found one. Free molecules and solids were relaxed in rev-vdW-DF2 too, in cells and meshes of their own, and each method has one cutoff for them and the slab. Atoms count as bonded within 1.22 times the sum of their covalent radii plus 0.1 Å, and hollows of different stacking aren't told apart. Wavenumbers are with the slab held still, so by the reduced mass the stretch of a bond to one of its atoms is too low, by up to about half where that atom is much the lighter.", "search": "The learned potential PET-MAD relaxed 32 starts, which were made by docking it at random sites. Another learned potential relaxed 48 more starts. DFT relaxed 5 of the proposed structures.", "known_errors": ["Against 9 binding energies of H, O and small molecules on Ru, Rh and Ir, derived from measurements, the mean absolute error was 0.33 eV (29% of the mean size) in rev-vdW-DF2, 0.49 (43%) in r²SCAN+rVV10, 0.33 (29%) in optB88-vdW and 0.29 (25%) in RPBE. In rev-vdW-DF2, all of them were too strong. RPBE's error is mostly that of NH₃ and two alkanes, which it binds too weakly or not at all. In rev-vdW-DF2, 7 differences between them of over 0.2 eV (0.61 on average) were 25% off, and 100% had the right sign. So rev-vdW-DF2 missed our pass mark (0.2 eV and 25%, with differences under 50% off and 85% right in sign). Trends between faces are barely tested. No measured case had a halogen, a precursor or a large ligand, or was on Mo or a compound.", "A random 75 early fragments were searched again, about three times as hard and from another seed. In rev-vdW-DF2 that found a state over 0.1 eV lower (3% of a mean formation energy) in 6 of them, by at most 0.8 eV. The larger ones among them had had about 50 to 65 starts on PET-MAD, where later ones have 112."], "formation_energy_eV": {"reaction": "CH4(g) → C* + 2 H2(g)", "rev-vdW-DF2": 1.77, "r²SCAN+rVV10": 2.01, "optB88-vdW": 1.73, "RPBE": 2.16, "range": "0.43 eV, 22% of their mean size (0.28 eV without RPBE)", "signs": "agree"}, "in_rev-vdW-DF2": {"bonded": "C to 3 Nb and 3 Si", "bonds_to_the_slab_Å": {"C1–Si(s)": [1.86, 1.96, 1.96], "C1–Nb(s)": [2.41, 2.51, 2.58]}, "bader_charge_e": -2.29, "work_function_eV": {"clean": 4.98, "with_it": 4.89}, "d_band_centre_of_the_bonded_atoms_when_clean_eV": 0.62, "largest_move_of_a_slab_atom_Å": 0.44, "wavenumbers_cm-1": "322 544 599", "poses_and_their_eV_above_it_on_the_structures_mesh": [["C to 3 Nb and 3 Si", 0.0], ["C to 2 Nb and 3 Si", 0.08], ["C to 1 Nb and 3 Si", 0.25], ["C to 2 Nb and 1 Si", 0.25], ["C to 1 Nb and 2 Si", 0.42]], "structure_Å": "C1 0.00 0.00 -0.47; Si(s) 0.34 -0.06 -2.30; Nb(s) -2.10 -1.18 -1.17; Nb(s) 1.02 2.27 -1.16; Nb(s) 2.35 -0.52 -0.71; Si(s) -1.49 1.24 -0.20; Si(s) 0.18 -1.82 0.23"}, "run_times": ["a search for a fragment's poses with the learned potential PET-MAD (88 atoms): 115 s on 16 vCPUs (Intel Xeon).", "relaxations with a learned potential, and not DFT (88 atoms): 5 s on one shared H100.", "rev-vdW-DF2 relaxation of a slab, 6 runs (87 to 88 atoms): 33 to 174 s each on 16 vCPUs (AMD EPYC, Intel Xeon).", "rev-vdW-DF2 single point on a slab, with a search for lower electronic states, 4 runs (87 to 88 atoms): 21 to 811 s each on 16 vCPUs (AMD EPYC, Intel Xeon).", "r²SCAN+rVV10 single point on a slab, with a search for lower electronic states, 2 runs (87 to 88 atoms): 115 to 513 s each on 16 vCPUs (AMD EPYC, Intel Xeon).", "optB88-vdW single point on a slab, with a search for lower electronic states, 2 runs (87 to 88 atoms): 49 to 95 s each on 16 vCPUs (Intel Xeon).", "RPBE single point on a slab, with a search for lower electronic states, 2 runs (87 to 88 atoms): 27 to 28 s each on 16 vCPUs (AMD EPYC).", "rev-vdW-DF2 force constants of an adsorbate by finite differences in the DFT code (88 atoms): 110 s on 16 vCPUs (Intel Xeon)."]}